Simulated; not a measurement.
{"formula": "SrMnSbO6", "space_group": "P312", "property": "Bader charges", "method": {"name": "r²SCAN+U (U = 1.7 eV on Mn), with Bader's analysis of the density", "program": "our DFT code", "known_error": "In our tests on over 100 crystals, our DFT code's and VASP's mean charges of an element differed by 0.01 e in the median, and by about 0.3 e at most, in perchlorates, where our DFT code's match a calculation with all the electrons."}, "notes": ["A Bader charge is not an oxidation state: in a salt it's usually smaller, and in an alloy it also counts how the atoms share the space.", "Our own script averages the atoms' charges, and gives any maximum of the density on a bond between two like atoms of a non-metal or metalloid to those atoms.", "Electrons between the atoms, as in an electride, count as an atom's unless the density has a maximum there.", "The values leave out spin–orbit coupling.", "The remaining notes are on the crystal's structure and ground state.", "r²SCAN+U can choose the wrong magnetic order, or give one to a crystal that really has none."], "caution": "The crystal's structure or ground state is in some doubt; see the notes after the results.", "structure": {"cell": {"a": 5.119, "c": 5.425}, "sites": [["Sr", "1a", 0, 0, 0], ["Mn", "1d", "1/3", "2/3", 0.5], ["Sb", "1f", "2/3", "1/3", 0.5], ["O", "6l", 0.0135, 0.3863, 0.2999]], "relaxed_in": "r²SCAN+U (U = 1.7 eV on Mn)", "starting_structure": "a calculated one from the Alexandria database"}, "values": {"mean_charges_e": {"Sr": 1.71, "Mn": 2.04, "Sb": 3.05, "O": -1.13}, "mean_basin_volumes_Å3": {"Sr": 17.7, "Mn": 6.5, "Sb": 9.0, "O": 15.0}}, "ground_state": {"method": "r²SCAN+U", "program": "our DFT code", "energy_above_hull_meV_per_atom": 128, "magnetic_order": "ferromagnetic"}, "notes_on_the_results": {"notes": ["The remaining notes are on the crystal's structure and ground state.", "The Mn ions lie on a symmetry axis and, by a rough count from the net moment, may have their d level partly filled. Uniform strains that split it led to no clearly lower state, but no run started from a Jahn–Teller distortion that alternates from ion to ion. So r²SCAN+U could have missed a gap that needs such a distortion, or an order of the orbitals or charges.", "The crystal comes out as a metal with its U, which suits insulators: a U favours moments, and an order of charges or orbitals that would open a gap can be missed."]}, "run_times": {"this_property": ["Our DFT code, r²SCAN+U single point with Bader charges (9 atoms, 1,536 k-points, spin-polarised): 42 s on 16 vCPUs (AMD EPYC)."]}}